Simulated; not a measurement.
{"formula": "ScB2", "space_group": "P6/mmm", "property": "surface energy and work function", "of": {"face": "(0 0 0 1)", "termination": "half a plane of Sc, with 2 B at 1.76 Å beneath it as cut"}, "method": {"name": "r²SCAN on a slab", "program": "dft", "known_error": "In our r²SCAN tests, work functions were 0.2 eV too low on average and up to 0.7 (37 faces of 16 crystals), and five elements' mean surface energies within 21% of measurement; compounds' are untested."}, "notes": ["The surface stress is rough: in our test on one face of a metal, it went from 0.8 to 1.9 N/m with the mesh and the thickness.", "The cut leaves half of one plane on each side, and a face that ends in a whole plane can have very different values.", "The slab is bare and stoichiometric. A learned potential (PET-OMat) chose its cut and starting positions, from which r²SCAN relaxed it. A reconstruction may have been missed, and no other thickness was tried."], "values": {"surface_energy_J_per_m2": 3.44, "work_function_eV": 3.27, "tensile_surface_stress_averaged_over_directions_N_per_m": 2.4, "outer_atoms_move_out_from_slab_middle_A": {"Sc": -0.17}}, "measured": ["Measured on ScB2 (P6/mmm): work function 2.9 eV (298 K).", "Measured on ScB2 (P6/mmm): work function 2.9 eV (Richardson constant 4.6, thermionic emission).", "Measured on ScB2 (P6/mmm): work function 2.9 eV (Richardson constant 4.6 A/cm2K2)."], "structure": {"cell": {"a": 3.142, "c": 3.526}, "sites": [["Sc", "1a", 0, 0, 0], ["B", "2d", "1/3", "2/3", 0.5]], "relaxed_in": "r²SCAN", "starting_structure": "a measured one from the Crystallography Open Database", "slab": {"atoms": 24, "thickness_A": 14.1, "surface_cell": {"a": 3.14, "b": 5.44, "gamma": 90.0}}}, "ground_state": {"method": "r²SCAN", "program": "dft", "energy_above_hull_meV_per_atom": 0, "magnetic_order": "none"}, "notes_on_the_results": {"notes": ["The cut breaks 70.2 Sc–B (2.53 Å) and 35.1 Sc–Sc (3.14 to 3.53 Å) bonds per nm², for the two new faces together.", "Another cut of this face gives 3.46 J/m², as the mean of its two sides."]}, "run_times": {"this_property": ["The learned potential PET-OMat, first guess at the structure, which DFT may not use (3 atoms): 10 s on 4 vCPUs (AMD EPYC).", "The learned potential PET-OMat, screening and relaxations of candidate slabs, 3 runs (at most 112 atoms): from 21 s (1 face) to 91 s (12 faces) on 16 vCPUs, summing to 2.4 min.", "r²SCAN relaxation in a fixed cell, 4 runs (cell with vacuum): from 53 s (21 atoms, 144 k-points, 4 steps) to 1.9 min (36 atoms, 72 k-points, 5 steps) on 16 vCPUs, summing to 5.0 min.", "r²SCAN relaxation in a fixed cell (12 atoms, 144 k-points, cell with vacuum, 4 steps): 15 s on 4 vCPUs (AMD EPYC).", "r²SCAN single point, 5 runs: from 6 s (6 atoms, 3,420 k-points) to 56 s (36 atoms, 144 k-points, cell with vacuum) on 16 vCPUs, summing to 2.2 min.", "r²SCAN single point, 5 runs: from 4 s (3 atoms, 6,156 k-points) to 54 s (3 atoms, 10,044 k-points) on 4 vCPUs (Intel Xeon), summing to 2.2 min.", "Together these used 2.7 vCPU-hours.", "These runs were for 5 cuts of its faces together."]}}